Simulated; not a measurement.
{"formula": "CaTeSe2", "space_group": "P4/mmm", "property": "band gap", "method": {"name": "HSE06, without phonons or spin–orbit coupling, but for the values that name the coupling", "program": "dft", "known_error": "In our tests HSE06 closed several narrow gaps, of up to 0.3 eV, and an optical one of 0.75 eV. A zero can also be false where the real crystal has a lower symmetry."}, "notes": ["The calculation keeps the crystal's symmetry, so it could miss a gap that needs orbitals or charges to order, or atoms to pair."], "values": {"band_gap_eV": 0.0, "band_gap_with_spin_orbit_eV": 0.0}, "structure": {"cell": {"a": 4.212, "c": 6.015}, "sites": [["Ca", "1a", 0, 0, 0], ["Te", "1d", 0.5, 0.5, 0.5], ["Se", "1b", 0, 0, 0.5], ["Se", "1c", 0.5, 0.5, 0]], "relaxed_in": "r²SCAN+rVV10", "starting_structure": "a calculated one from the Alexandria database"}, "ground_state": {"method": "r²SCAN+rVV10", "program": "dft", "energy_above_hull_meV_per_atom": 99, "band_gap_eV": 0.0, "band_gap_with_spin_orbit_eV": 0.0, "magnetic_order": "none"}, "notes_on_the_results": {"notes": ["When HSE06 is made self-consistent with spin–orbit coupling, there is still no gap."]}, "run_times": {"this_property": ["HSE06 single point with band energies (4 atoms, 245 k-points, bands at 11 k-points): 22 s on 16 vCPUs (Intel Xeon).", "r²SCAN+SOC single point with band energies (4 atoms, 256 k-points, with a search for the band edges over many further k-points): 6 s on 16 vCPUs (AMD EPYC).", "HSE06+SOC single point with band energies (4 atoms, 245 k-points, bands at 4 k-points): 2.6 min on 16 vCPUs (Intel Xeon).", "r²SCAN single point, 2 runs (4 atoms): 8 s (96 k-points) and 26 s (1,936 k-points) on 4 vCPUs (Intel Xeon).", "r²SCAN single point with band energies (4 atoms, 392 k-points, bands at 207 k-points): 12 s on 4 vCPUs (Intel Xeon).", "Together these used 52 vCPU-minutes."]}}